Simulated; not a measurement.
{"step": "CH2C(O)CCO* + O* → CHC(O)CCO* + OH*", "face": "Ir(211)", "about": "Part of a network of reactions for the thermal atomic layer deposition of Ir on itself. The slab was cut from the crystal at rev-vdW-DF2's lattice (a = 3.859 Å), and is 8.5 Å thick, with its lowest 50% of atoms held. It has (111) terraces three atoms wide, between (100) steps. In rev-vdW-DF2's tests of this slab with Cl, CO and an adatom, a finer k-mesh than the energies' moved an energy of adsorption by up to 0.008 eV (0.4%), a wider cell (where the site was the same) by 0.009 eV (0.5%), and more held layers by 0.02 eV (1.2%), where the percentages are of those energies' mean size.", "method": "Plane-wave PAW DFT in our DFT code. rev-vdW-DF2 made the structures and vibrations, from starts that learned potentials proposed, and r²SCAN+rVV10, optB88-vdW and RPBE are single points on those structures. optB88-vdW is close kin to rev-vdW-DF2, so their agreement shows little, and RPBE has no dispersion, so it binds large fragments too weakly. A star marks what is adsorbed. Each fragment is alone in its cell on a clean face, where a film that grows is crowded and rough. Energies are electronic, with no zero-point energy unless they say so. The slab is Ir72, with its lowest 36 atoms held, in a cell of 1.09 nm² by 25 Å, with a dipole correction. Its k-mesh is 2×2 shifted for structures and 3×3 shifted for energies, which are extrapolated from a Gaussian smearing of 0.2 eV. Each energy had a search for lower electronic states. rev-vdW-DF2's also tested for a magnet, and the other methods have spin only where it found one. Wavenumbers are with the slab held still, so by the reduced mass the stretch of a bond to one of its atoms is too low, by up to about half where that atom is much the lighter. Reactants and products are each at their lowest found, and apart, from runs that aren't among those timed here. Atoms count as bonded within 1.22 times the sum of their covalent radii plus 0.1 Å, and hollows of different stacking aren't told apart.", "search": "The learned potential PET-MAD began 18 scans and 40 guesses with the bonds half made, and refined the lowest, which it also tried at 24 other places. Another learned potential climbed from 32 copies of the lowest tops. DFT tried 3 of the lowest paths, and a lower one may exist. Moves between sites and conformers are taken to be faster than the step. One calculator jumped between all these structures, which is the likely cause of any warning on its trajectory's energy.", "known_errors": ["Against 15 barriers of small molecules on Ru, Rh, Ir and NiAl, derived from measurements (three are those of functionals that match molecular beams, one of them RPBE), the mean absolute error was 0.41 eV (46% of the mean size) in rev-vdW-DF2, 0.50 (55%) in r²SCAN+rVV10, 0.35 (39%) in optB88-vdW and 0.16 (18%) in RPBE. On average rev-vdW-DF2 put the 7 from the gas 0.56 eV (77%) too low, the 5 splittings on the surface 0.29 eV (31%) too low and the 3 recombinations 0.28 eV (22%) too high. In rev-vdW-DF2, 29 differences between them of over 0.2 eV (0.87 on average) were 58% off, and 86% had the right sign. So rev-vdW-DF2 missed our pass mark (0.2 eV and 25%, with differences under 50% off and 85% right in sign). RPBE met it. Trends between faces are barely tested. No measured case had a halogen, a precursor or a large ligand, or was on Mo or a silicide.", "A random 162 steps were searched again on PET-MAD alone, about three times as hard and from another seed. In rev-vdW-DF2 its top was over 0.1 eV lower (about 14% of a typical barrier) in 24, and that much higher in 11. Only 10 of the lower ones were converged saddles that lead to the products, and those were at most 0.5 eV lower.", "As a test of the program alone, VASP made r²SCAN+rVV10 single points on the same structures for 1099 steps of smaller fragments without spin. Its barriers differed from our DFT code's by a mean 0.004 eV (0.6% of their mean size), and by at most 0.03."], "outcome": "The top is a saddle that was converged on DFT's forces, with a negative curvature along its mode. DFT relaxations from its two sides gave the structures before and after it. Those could stop at 0.05 eV/Å, so either may be a shelf and no true minimum.", "top_above_the_reactants_eV": {"rev-vdW-DF2": 1.73, "r²SCAN+rVV10": 1.76, "optB88-vdW": 1.85, "RPBE": 2.07, "range": "0.34 eV, 18% of their mean size (0.12 eV without RPBE)"}, "reaction_energy_eV": {"rev-vdW-DF2": 0.18, "r²SCAN+rVV10": 0.1, "optB88-vdW": 0.24, "RPBE": 0.06, "range": "0.18 eV, 124% of their mean size (0.14 eV without RPBE)", "signs": "agree"}, "rates": {"about": "By transition-state theory, at kT/h over the highest in free energy of the top and the two sides, with no tunnelling, diffusion or count of equivalent paths. Where two fragments meet, a constant is per site, and is to be multiplied by both coverages. The adsorbate's atoms vibrate harmonically on a rigid slab, with imaginary modes and those under 50 cm⁻¹ raised to that, which understates the entropy of what is loosely bound.", "°C": [200, 300, 400], "forward": {"rev-vdW-DF2_zero_point_change_to_the_top_eV": -0.15, "rev-vdW-DF2_prefactor_over_the_top_at_300_°C_per_s": "2.3e+12", "log10_rate_constant_per_s": {"rev-vdW-DF2": [-4.5, -1.5, 0.6], "r²SCAN+rVV10": [-4.8, -1.8, 0.4], "optB88-vdW": [-5.8, -2.6, -0.3], "RPBE": [-8.1, -4.5, -2.0], "range": [3.6, 3.0, 2.6], "range_without_RPBE": [1.3, 1.1, 0.9]}}, "backward": {"rev-vdW-DF2_zero_point_change_to_the_top_eV": -0.14, "rev-vdW-DF2_prefactor_over_the_top_at_300_°C_per_s": "3.3e+11", "log10_rate_constant_per_s": {"rev-vdW-DF2": [-3.5, -0.9, 0.9], "r²SCAN+rVV10": [-4.7, -1.9, 0.1], "optB88-vdW": [-4.2, -1.4, 0.5], "RPBE": [-8.4, -5.0, -2.5], "range": [4.9, 4.1, 3.4], "range_without_RPBE": [1.2, 1.0, 0.8]}}}, "in_rev-vdW-DF2": {"apart": {"CH2C(O)CCO*": "C to 1 Ir (×3); O to 1 Ir; C to 2 Ir", "O*": "O to 2 Ir", "CHC(O)CCO*": "C to 2 Ir (×2); C to 1 Ir", "OH*": "O to 2 Ir"}, "along_the_path": {"before": {"eV_against_the_top_on_the_structures_mesh": -1.37, "parting_C1–H3_Å": 1.1, "forming_H3–O9_Å": 2.56, "bonded": "C to 1 Ir; O to 1 Ir (×2); C to 2 Ir (×2); O to 2 Ir"}, "top": {"eV_against_the_top_on_the_structures_mesh": 0.0, "parting_C1–H3_Å": 1.51, "forming_H3–O9_Å": 1.19, "bonded": "C to 1 Ir; O to 1 Ir (×2); C to 2 Ir (×2); O to 2 Ir"}, "after": {"eV_against_the_top_on_the_structures_mesh": -0.93, "parting_C1–H3_Å": 3.57, "forming_H3–O9_Å": 0.98, "bonded": "C to 2 Ir (×3); C to 1 Ir; O to 1 Ir (×2); O to 2 Ir"}}, "at_the_top": {"bonds_to_the_slab_Å": {"C1–Ir(s)": [2.09], "O5–Ir(s)": [2.14], "C6–Ir(s)": [2.04, 2.19], "C7–Ir(s)": [2.03, 2.41], "O8–Ir(s)": [2.16], "O9–Ir(s)": [2.03, 2.07]}, "own_bonds_Å": {"C1–H2": 1.1, "C1–C4": 1.44, "C4–O5": 1.32, "C4–C6": 1.47, "C6–C7": 1.44, "C7–O8": 1.27, "H3–O9": 1.19}, "bader_charge_e": -1.53, "bader_charges_e": {"C1": -0.28, "H2": 0.06, "H3": 0.45, "C4": 0.69, "O5": -1.01, "C6": -0.22, "C7": 0.66, "O8": -1.01, "O9": -0.86}, "work_function_eV": {"clean": 5.53, "with_it": 5.74}, "d_band_centre_of_the_bonded_atoms_when_clean_eV": -2.08, "largest_move_of_a_slab_atom_Å": 0.12, "wavenumbers_cm-1": "1441i 143 201 219 249 277 287 318 351 391 427 462 521 543 569 651 747 802 907 1048 1091 1176 1231 1247 1306 1425 2998", "structure_Å": "C1 0.00 0.00 1.27; H2 -0.93 0.35 1.73; H3 1.02 1.04 1.66; C4 0.14 -1.43 1.23; O5 -0.80 -2.27 1.61; C6 1.28 -2.01 0.52; C7 1.73 -3.38 0.59; O8 1.71 -4.21 1.54; O9 1.72 2.01 1.58; Ir(s) 0.45 0.62 -0.68; Ir(s) -1.33 -3.69 0.10; Ir(s) 0.19 -1.96 -1.38; Ir(s) 2.65 -1.05 -0.64; Ir(s) 2.35 -3.70 -1.31; Ir(s) 0.81 -5.54 0.09; Ir(s) 2.97 1.48 0.07; Ir(s) 0.84 3.13 0.08"}}, "run_times": ["a search for a fragment's poses with the learned potential PET-MAD (80 atoms): 501 s on 16 vCPUs (AMD EPYC).", "a search for a step's saddles with the learned potential PET-MAD (81 atoms): 615 s on 16 vCPUs (Intel Xeon).", "rev-vdW-DF2 search for a saddle and its ends in our DFT code, with the learned potential PET-MAD choosing the steps, 2 runs (81 atoms): 567 to 659 s each on 16 vCPUs (AMD EPYC).", "rev-vdW-DF2 relaxation of a slab in our DFT code (72 atoms): 37 s on 16 vCPUs (AMD EPYC).", "rev-vdW-DF2 single point on a slab in our DFT code, with a search for lower electronic states, 3 runs (72 to 81 atoms): 23 to 1,642 s each on 16 vCPUs (AMD EPYC, Intel Xeon).", "r²SCAN+rVV10 single point on a slab in our DFT code, with a search for lower electronic states, 2 runs (72 to 81 atoms): 120 to 265 s each on 16 vCPUs (AMD EPYC).", "optB88-vdW single point on a slab in our DFT code, with a search for lower electronic states, 2 runs (72 to 81 atoms): 48 to 67 s each on 16 vCPUs (AMD EPYC).", "RPBE single point on a slab in our DFT code, with a search for lower electronic states, 2 runs (72 to 81 atoms): 37 to 55 s each on 16 vCPUs (AMD EPYC).", "searches for saddles and their ends with a learned potential, and not DFT (81 atoms): 25 s on one shared H100.", "rev-vdW-DF2 force constants of an adsorbate by finite differences in our DFT code, 2 runs (81 atoms): 497 to 768 s each on 16 vCPUs (AMD EPYC, Intel Xeon)."]}